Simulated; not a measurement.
{"formula": "LaMn2Ir3", "space_group": "P6/mmm", "property": "Mössbauer parameters", "of": {"nucleus": "193Ir"}, "method": {"name": "r²SCAN", "program": "dft", "known_error": "These runs use the DFT code's usual PAW data, as the ground state did."}, "notes": ["The hyperfine field rests on the calculated magnetic order, leaves out its orbital and dipolar parts, which can be as large, and isn't given as a value. It has hardly been tested at this nucleus, and may be several times off.", "Spin–orbit coupling is left out, which can move the gradients at and beside Ir. In our tests it moved some heavy elements' by next to nothing, and Bi's in Bi₂Se₃ by over half.", "The gradients are those of the magnetic state, whose order, uneven filling of the orbitals or slight distortion can give a site a gradient or an asymmetry that the structure's symmetry forbids.", "The remaining notes are on the crystal's structure and ground state.", "r²SCAN can give a metal moments that are too large, or that the real one lacks, and can choose the wrong order.", "r²SCAN's large moments on Mn made several metals' volumes over 5% too large in our tests."], "values": {"sites": {"Ir": {"isomer_shift_mm_per_s": 1.19, "quadrupole_splitting_mm_per_s": -3.03, "Vzz_1e21_V_per_m2": -19.3, "asymmetry": 0.34, "Vzz_axis": "at right angles to c", "contact_hyperfine_field_T": null}}}, "structure": {"cell": {"a": 5.478, "c": 4.036}, "sites": [["La", "1a", 0, 0, 0], ["Mn", "2c", "1/3", "2/3", 0], ["Ir", "3g", 0.5, 0, 0.5]], "relaxed_in": "r²SCAN", "starting_structure": "a calculated one from the Alexandria database"}, "ground_state": {"method": "r²SCAN", "program": "dft", "energy_above_hull_meV_per_atom": null, "magnetic_order": "ferromagnetic"}, "notes_on_the_results": {"notes": ["The parameters are for atoms at rest. Velocities are for the γ ray of 73 keV. The splitting has the sign of eQVzz, for the ground level's tabulated quadrupole moment Q of +751 mb (Stone, IAEA, INDC(NDS)-0833, 2021).", "At Ir the calculation gives a contact hyperfine field of −66.4 T, counted as positive along the crystal's net spin moment.", "By Löwdin's projections in the DFT code, Ir's d orbitals hold 8.06 electrons, and dxy + dx²−y² − (dxz + dyz)/2 − dz² is +0.23, with z along the axis of Vzz. These counts move charge from anions to cations, so they compare only between sites with like neighbours, and to about 0.03 electron. A positive imbalance makes Vzz more positive, but uneven p orbitals, which aren't counted, often outweigh it.", "The isomer shift is against Ir metal, from the density at the nucleus by a straight line that is fitted to the measured shifts of 7 sites. So few sites make the known error itself unsure, and five of them are complex ions, which we calculated in salts of our own choice.", "The remaining notes are on the crystal's structure and ground state.", "We don't give the energy above the hull, which is in doubt."]}, "run_times": {"this_property": ["r²SCAN single point with electric field gradients (6 atoms, 4,500 k-points, spin-polarised): 4.5 min on 4 vCPUs (Intel Xeon).", "r²SCAN single point with electric field gradients on a coarser k-mesh as a check (6 atoms, 2,304 k-points, spin-polarised): 2.4 min on 4 vCPUs (Intel Xeon).", "r²SCAN single point (6 atoms, 1,200 k-points, spin-polarised): 70 s on 4 vCPUs (Intel Xeon).", "Together these used 32 vCPU-minutes."]}}